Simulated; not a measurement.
{"fragment": "RuH(PF3)", "formula": "RuPHF3", "face": "CsCl-type RuSi(110)", "about": "Part of a network of reactions for the thermal atomic layer deposition of RuSi on itself. The slab was cut from the crystal at rev-vdW-DF2's lattice (a = 2.931 Å), and is 6.3 Å thick, with its lowest 50% of atoms held and Ru and Si outermost. In rev-vdW-DF2 it had the lowest surface energy of 8 endings of 5 low-index faces that aren't polar, each in its smallest cell, at chemical potentials midway between those of the film's equilibria with its two neighbouring solids. In rev-vdW-DF2's tests of this slab with Cl, CO and an adatom, a finer k-mesh than the energies' moved an energy of adsorption by up to 0.03 eV (1.5%), a wider cell (where the site was the same) by 0.02 eV (1.1%), and more held layers by 0.04 eV (2.2%), where the percentages are of those energies' mean size. The film is taken to be this form of the crystal, though it may grow in another, or be amorphous.", "method": "Plane-wave PAW DFT. rev-vdW-DF2 made the structures and vibrations, from starts that learned potentials proposed, and r²SCAN+rVV10, optB88-vdW and RPBE are single points on those structures. optB88-vdW is close kin to rev-vdW-DF2, so their agreement shows little, and RPBE has no dispersion, so it binds large fragments too weakly. A star marks what is adsorbed. Each fragment is alone in its cell on a clean face, where a film that grows is crowded and rough. Energies are electronic, with no zero-point energy unless they say so. The slab is Ru32Si32, with its lowest 32 atoms held, in a cell of 0.97 nm² by 25 Å, with a dipole correction. Its k-mesh is 2×2 shifted for structures and 3×3 for energies, which are extrapolated from a Gaussian smearing of 0.2 eV. Each energy had a search for lower electronic states. rev-vdW-DF2's also tested for a magnet, and the other methods have spin only where it found one. Free molecules and solids were relaxed in rev-vdW-DF2 too, in cells and meshes of their own, and each method has one cutoff for them and the slab. Atoms count as bonded within 1.22 times the sum of their covalent radii plus 0.1 Å, and hollows of different stacking aren't told apart. Wavenumbers are with the slab held still, so by the reduced mass the stretch of a bond to one of its atoms is too low, by up to about half where that atom is much the lighter.", "search": "The learned potential PET-MAD relaxed 112 starts, which were made by docking it at random sites. It then tried 96 changes to the lowest. Another learned potential relaxed 144 more starts. DFT relaxed 5 of the proposed structures.", "known_errors": ["Against 9 binding energies of H, O and small molecules on Ru, Rh and Ir, derived from measurements, the mean absolute error was 0.33 eV (29% of the mean size) in rev-vdW-DF2, 0.49 (43%) in r²SCAN+rVV10, 0.33 (29%) in optB88-vdW and 0.29 (25%) in RPBE. In rev-vdW-DF2, all of them were too strong. RPBE's error is mostly that of NH₃ and two alkanes, which it binds too weakly or not at all. In rev-vdW-DF2, 7 differences between them of over 0.2 eV (0.61 on average) were 25% off, and 100% had the right sign. So rev-vdW-DF2 missed our pass mark (0.2 eV and 25%, with differences under 50% off and 85% right in sign). Trends between faces are barely tested. No measured case had a halogen, a precursor or a large ligand, or was on Mo or a compound.", "In all 26 whole reactions that were checked against tabulated enthalpies (of metal halides, carbonyls and RuO₄), all four methods put the way from the gaseous precursor to the film too far uphill, by a mean 1.6 to 1.9 eV a molecule (47% to 57% of the mean size). Their spread doesn't show this error, and how it's shared among the steps is unknown.", "A random 75 early fragments were searched again, about three times as hard and from another seed. In rev-vdW-DF2 that found a state over 0.1 eV lower (3% of a mean formation energy) in 6 of them, by at most 0.8 eV. The larger ones among them had had about 50 to 65 starts on PET-MAD, where later ones have 112."], "first_starts_that_became_something_else_on_PET-MAD": {"RuH(PF2)* + F*": 20, "Ru(PF3)* + H*": 7, "RuH(PF2)F*": 3, "RuH(PF)* + 2 F*": 3, "others": 2}, "formation_energy_eV": {"reaction": "Ru(solid) + 3 HF(g) + PH3(g) → RuH(PF3)* + 2.5 H2(g)", "rev-vdW-DF2": -1.93, "r²SCAN+rVV10": -2.38, "optB88-vdW": -2.11, "RPBE": -1.1, "range": "1.28 eV, 68% of their mean size (0.45 eV without RPBE)", "signs": "agree"}, "in_rev-vdW-DF2": {"bonded": "Ru to 2 Ru and 2 Si; H to 1 Ru", "bonds_to_the_slab_Å": {"Ru1–Si(s)": [2.29, 2.29], "Ru1–Ru(s)": [2.77, 2.87], "H6–Ru(s)": [1.73]}, "own_bonds_Å": {"Ru1–P3": 2.2, "F2–P3": 1.59, "P3–F4": 1.59, "P3–F5": 1.59, "Ru1–H6": 1.84}, "bader_charge_e": -0.84, "bader_charges_e": {"Ru1": -0.47, "F2": -0.81, "P3": 2.28, "F4": -0.81, "F5": -0.79, "H6": -0.24}, "work_function_eV": {"clean": 5.14, "with_it": 5.4}, "d_band_centre_of_the_bonded_atoms_when_clean_eV": -1.33, "largest_move_of_a_slab_atom_Å": 0.18, "wavenumbers_cm-1": "26 40 52 102 131 146 196 219 274 337 353 470 490 782 795 796 1093 1457", "poses_and_their_eV_above_it_on_the_structures_mesh": [["Ru to 2 Ru and 2 Si; H to 1 Ru", 0.0], ["Ru to 2 Ru and 2 Si; H to 1 Ru", 0.05]], "structure_Å": "Ru1 0.00 0.00 1.67; F2 -1.58 2.61 3.07; P3 -1.43 1.03 2.98; F4 -2.98 0.67 3.08; F5 -1.11 0.81 4.53; H6 1.50 -1.06 1.62; Si(s) 0.82 1.36 0.01; Si(s) -1.01 -1.23 0.02; Ru(s) -1.82 1.28 -0.14; Ru(s) 1.75 -1.24 -0.08"}, "run_times": ["a search for a fragment's poses with the learned potential PET-MAD (70 atoms): 600 s on 16 vCPUs (AMD EPYC).", "relaxations with a learned potential, and not DFT (70 atoms): 41 s on one shared H100.", "rev-vdW-DF2 relaxation of a slab, 6 runs (64 to 70 atoms): 22 to 138 s each on 16 vCPUs (AMD EPYC).", "rev-vdW-DF2 single point on a slab, with a search for lower electronic states, 3 runs (64 to 70 atoms): 13 to 220 s each on 16 vCPUs (AMD EPYC, Intel Xeon).", "r²SCAN+rVV10 single point on a slab, with a search for lower electronic states, 2 runs (64 to 70 atoms): 79 to 488 s each on 16 vCPUs (AMD EPYC, Intel Xeon).", "optB88-vdW single point on a slab, with a search for lower electronic states, 2 runs (64 to 70 atoms): 22 to 27 s each on 16 vCPUs (AMD EPYC).", "RPBE single point on a slab, with a search for lower electronic states, 2 runs (64 to 70 atoms): 19 to 23 s each on 16 vCPUs (AMD EPYC).", "rev-vdW-DF2 force constants of an adsorbate by finite differences in the DFT code (70 atoms): 393 s on 16 vCPUs (AMD EPYC)."]}